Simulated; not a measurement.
{"formula": "Zr4MoIn3", "space_group": "P4/mmm", "property": "electric field gradients and quadrupole couplings", "method": {"name": "r²SCAN", "program": "dft", "known_error": "In our tests on 74 crystals, 83 quadrupole couplings of various elements lay typically 10% from the measured ones, and within 25% four times in five, though small ones can be far off."}, "notes": ["The gradients are for atoms at rest. Vzz is the tensor's principal value of largest size. A coupling is the size of eQVzz/h, for the isotope's tabulated quadrupole moment Q (Stone, IAEA, INDC(NDS)-0833, 2021). A site's number counts its element's sites in the structure's order.", "Spin–orbit coupling is left out, which can move the gradients at and beside In. In our tests it moved some heavy elements' by next to nothing, and Bi's in Bi₂Se₃ by over half."], "caution": "Some of these results are doubtful; see the notes after them.", "structure": {"cell": {"a": 3.378, "c": 15.021}, "sites": [["Zr", "2g", 0, 0, 0.1021], ["Zr", "2g", 0, 0, 0.3649], ["Mo", "1c", 0.5, 0.5, 0], ["In", "1d", 0.5, 0.5, 0.5], ["In", "2h", 0.5, 0.5, 0.2343]], "relaxed_in": "r²SCAN", "starting_structure": "a calculated one from the Alexandria database"}, "values": {"sites": {"Zr1": {"Vzz_1e21_V_per_m2": 4.75, "asymmetry": 0.0, "isotope": "91Zr", "quadrupole_coupling_size_MHz": 20.2, "highest_NQR_line_MHz": 6.06}, "Zr2": {"Vzz_1e21_V_per_m2": 3.92, "asymmetry": 0.0, "isotope": "91Zr", "quadrupole_coupling_size_MHz": 16.7, "highest_NQR_line_MHz": 5.0}, "Mo": {"Vzz_1e21_V_per_m2": 12.3, "asymmetry": 0.0, "isotope": "95Mo", "quadrupole_coupling_size_MHz": 6.54, "highest_NQR_line_MHz": 1.96}, "In1": {"Vzz_1e21_V_per_m2": -10.1, "asymmetry": 0.0, "Vzz_axis": "along c", "isotope": "115In", "quadrupole_coupling_size_MHz": 188, "highest_NQR_line_MHz": 31.4}, "In2": {"Vzz_1e21_V_per_m2": -7.05, "asymmetry": 0.0, "Vzz_axis": "along c", "isotope": "115In", "quadrupole_coupling_size_MHz": 132, "highest_NQR_line_MHz": 21.9}}}, "ground_state": {"method": "r²SCAN", "program": "dft", "energy_above_hull_meV_per_atom": 47, "magnetic_order": "none"}, "notes_on_the_results": {"notes": ["By Löwdin's projections, In1's p orbital along the axis of Vzz holds 0.89 electrons, and the two across it 0.75 each on average; In2's p orbital along the axis of Vzz holds 0.89 electrons, and the two across it 0.77 each on average. These counts move charge from anions to cations, so they compare only between sites with like neighbours, and to about 0.03 electron. In our tests an imbalance of under 0.2 electron followed the gradient poorly.", "At Zr1, Zr2 and Mo, a coarser mesh of k-points may change the gradient by up to a quarter, or by 0.04 × 10²¹ V/m² where it is small."]}, "run_times": {"this_property": ["r²SCAN single point with electric field gradients (8 atoms, 2,312 k-points): 11 s on 16 vCPUs (AMD EPYC).", "r²SCAN single point with electric field gradients (8 atoms, 1,014 k-points): 23 s on 4 vCPUs (AMD EPYC).", "r²SCAN single point (8 atoms, 512 k-points): 21 s on 4 vCPUs (AMD EPYC).", "Together these used 5.9 vCPU-minutes."]}}